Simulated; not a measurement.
{"formula": "Sr5Au2Zn", "space_group": "I4/mcm", "property": "Bader charges", "method": {"name": "r²SCAN, with Bader's analysis of the density", "program": "our DFT code", "known_error": "In our tests on over 100 crystals, our DFT code's and VASP's mean charges of an element differed by 0.01 e in the median, and by about 0.3 e at most, in perchlorates, where our DFT code's match a calculation with all the electrons."}, "notes": ["A Bader charge is not an oxidation state: in a salt it's usually smaller, and in an alloy it also counts how the atoms share the space.", "Our own script averages the atoms' charges, and gives any maximum of the density on a bond between two like atoms of a non-metal or metalloid to those atoms.", "The values leave out spin–orbit coupling."], "caution": "Some of these results are doubtful; see the notes after them.", "structure": {"cell": {"a": 8.42, "c": 15.567}, "sites": [["Sr", "4c", 0, 0, 0], ["Sr", "16l", 0.1681, 0.6681, 0.1404], ["Au", "8h", 0.3728, 0.8728, 0], ["Zn", "4a", 0, 0, 0.25]], "relaxed_in": "r²SCAN", "starting_structure": "a calculated one from the Alexandria database"}, "values": {"mean_charges_e": null}, "ground_state": {"method": "r²SCAN", "program": "our DFT code", "energy_above_hull_meV_per_atom": 7, "magnetic_order": "ferromagnetic"}, "notes_on_the_results": {"notes": ["A run for this analysis departs from the ground state's: a moment differs by 0.21 μB. So one of the two isn't converged, or they are in different states. For that reason its figures, which follow, don't count as the crystal's values.", "Bader charges, in e, as each element's mean: Sr +1.16, Au −1.79 and Zn −2.17.", "The density has maxima away from the nuclei, whose 0.04 electrons per formula unit belong to no atom.", "The atoms' regions have mean volumes, in Å³, of: Sr 25.8, Au 43.2 and Zn 59.6.", "The remaining notes are on the crystal's structure and ground state.", "DFT often gives a metal weak moments that the real one lacks, so this one's may not be real."]}, "run_times": {"this_property": ["Our DFT code, r²SCAN single point with Bader charges, 2 runs (16 atoms, 200 k-points, spin-polarised): 45 to 91 s each on 16 vCPUs."]}}